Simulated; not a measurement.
{"formula": "Ag2CdGeS4", "space_group": "Pmn2_1", "property": "core-level binding energy in X-ray photoemission", "of": {"line": "Ge 3d5/2"}, "method": {"name": "HSE06 without the valence electrons' spin–orbit coupling, with a core electron taken out of one atom in a supercell of 32 atoms, and the valence electrons relaxed (ΔSCF)", "program": "dft", "known_error": "In our tests without moments, this calculation in HSE06 put 15 measured lines of elements past Ti too low by 0.4 to 2.8 eV, so only differences between one element's crystals should be set against measurements."}, "notes": ["The hole leaves the supercell charged. The DFT code adds 0.37 eV for its periodic images, with the electrons' permittivity of 6.0 to 6.5 that it gives in r²SCAN.", "Counted from the valence band's top, an energy tells as much of that top as of the atom's charge, and a spectrum that is counted from the Fermi level would lie higher.", "The energies are the calculation's own, with no measured line to set their scale. In the supercell, the DFT code's search for a lower state of the electrons was off. Satellites, vibrations and surfaces are left out.", "The remaining notes are on the crystal's structure and ground state.", "r²SCAN puts Cu's and Ag's filled d levels too high, so such a compound's gap is typically 0.6 to 1.1 eV too narrow, and can close."], "structure": {"cell": {"a": 7.79, "b": 7.096, "c": 6.656}, "sites": [["Ag", "4b", 0.242, 0.1725, 0], ["Cd", "2a", 0, 0.3583, 0.4812], ["Ge", "2a", 0, 0.6734, 0.9847], ["S", "2a", 0, 0.3809, 0.8657], ["S", "2a", 0, 0.68, 0.319], ["S", "4b", 0.2317, 0.8308, 0.8778]], "relaxed_in": "r²SCAN", "starting_structure": "a calculated one from the Materials Project"}, "values": {"binding_energy_from_the_valence_band_top_eV": 29.69, "counted_from": "the valence band's top"}, "ground_state": {"method": "r²SCAN", "program": "dft", "energy_above_hull_meV_per_atom": 0, "magnetic_order": "none"}, "notes_on_the_results": {"notes": ["The same calculation in plain r²SCAN gives 30.90 eV. Part of that difference is the core's own, and alike in all of the element's crystals."]}, "run_times": {"this_property": ["HSE06 single point (16 atoms, 32 k-points): 45 s on 16 vCPUs (AMD EPYC).", "r²SCAN DFPT permittivity and Born charges with their ground state (16 atoms, 96 k-points, further k-points of its own for the field's response): 1.7 min on 16 vCPUs (AMD EPYC).", "pydefect, image-charge correction: 1 s on 4 vCPUs (Intel Xeon).", "HSE06 ΔSCF core-level binding energy from a ground state and a spin-polarised core-hole run (32 atoms, 16 k-points): 13 min on 32 vCPUs (AMD EPYC).", "r²SCAN single point (16 atoms, 32 k-points): 14 s on 4 vCPUs (AMD EPYC).", "r²SCAN ΔSCF core-level binding energy from a ground state and a spin-polarised core-hole run (32 atoms, 16 k-points): 60 s on 16 vCPUs (AMD EPYC).", "Together these used 8.1 vCPU-hours."]}}